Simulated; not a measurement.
{"material": "amorphous SiO₂/largely crystalline HfO₂ with an oxide layer of 75% Gd and 25% Mg", "family": "dipole layers between amorphous silica and largely crystalline hafnia", "design": {"dopant": "Gd", "codopant": "Mg", "share": 25}, "added_cations_1e14_per_cm2": {"Gd": 5.44, "Mg": 1.81}, "method": "Learned potentials made this structure. NEP89 quenched the two films, and PET-MAD relaxed them, and then, with every mass set to 25 u, melted the middle of the stack at 5000 K, held it at 3200 K for 4.5 ps, cooled it to 1400 K in 9 ps and then to 100 K, and relaxed it. r²SCAN in VASP at 420 eV (PAW, Γ point, dipole correction) then relaxed it for up to 12 steps, towards 0.12 eV/Å. Atoms tagged 0 stayed where the potentials put them, and those tagged 2 moved as one body. A threshold shift is the vacuum step of a blank, which is the same stack with a layer of HfO₂, less this stack's. The learned potential is poor for open 4f shells, so it melted Y in place of Gd, and only the DFT relaxation tells the two apart. There Gd is trivalent, with its 4f electrons held in the core, so their levels are left out of the gap. Our DFT code has no PAW file of Eu, Gd or Yb with 4f in the core, so VASP calculated these cells. The undoped ones are our DFT code's.", "check_against_measurements": "This method missed its check: for six elements, differences between mean shifts were 0.32 V off, where 0.25 was allowed and predicting no change gives 0.44. That supports a large change's direction, and not its size. The other quantities are unchecked. Measured with Gd alone, in other stacks: about −0.35 V from a cap of unknown dose, though +0.11 V without the gate's silicon overlayer (Caraveo-Frescas et al., Applied Physics Letters, 2012).", "limits": "There is no silicon channel, gate metal or fixed charge, and the layer was put at the interface by hand. The potentials have no explicit long-range electrostatics. PET-MAD's energies favour large dipoles more than r²SCAN's do, so it probably exaggerates differences between layers. The slab's free faces can set its gap. The melt's height is fixed by an assumed volume for each oxide, which the added thickness mostly repeats.", "note": "This is one small glass. Its step scatters from glass to glass by 0.6 to 1.2 V, depending on the layer, so only the mean of many is a prediction. A state's shares are of its weight inside VASP's PAW spheres, and another division would give other shares.", "zero_of_the_shifts": "The blank only adds HfO₂ to HfO₂, which should shift nothing, yet its vacuum step lies 0.26 ± 0.05 V from that of the stack with no layer, for an unknown cause. So the zero of these shifts is unsure by about that much, and those from the blank were mostly more negative than the measured ones.", "threshold_shift_of_all_cells_V": {"mean": -0.456, "standard_error": 0.075, "cells": 126, "mean_from_the_stack_with_no_layer": -0.186}, "r2SCAN": {"vacuum_step_hafnia_less_silica_eV": -0.534, "slab_gap_eV": 4.183, "highest_filled_state_shares": {"Si": 0.0, "O": 0.94, "Hf": 0.05, "Gd": 0.0, "Mg": 0.0}, "lowest_empty_state_shares": {"Si": 0.01, "O": 0.2, "Hf": 0.63, "Gd": 0.15, "Mg": 0.01}, "threshold_shift_V": -0.87, "largest_force_left_eV_per_angstrom": 0.074, "dopants": {"Gd": {"effective_coordination_number": 4.85, "oxygen_bond_angstrom": 2.263, "share_of_its_oxygens_on_Si": 0.5, "share_of_its_oxygens_on_Hf": 0.5}, "Mg": {"effective_coordination_number": 4.41, "oxygen_bond_angstrom": 2.04, "share_of_its_oxygens_on_Si": 0.22, "share_of_its_oxygens_on_Hf": 0.78}}, "Si_O_Si_bridges": 42, "oxygens_on_one_Si": 12, "O_O_bonds": 0}, "structure_from_the_learned_potentials": {"cell_angstrom": [10.5, 10.5, 29.0], "elements": "Si O Si O O Si Si O Si O O O O Si O Si O O O O Si O Si O O Si Si Si O O O O Si O O Si O O O Si O O O Si O Si O O O O O O O Si Si O O O O O O O Si Si Si O Si O O Si O O O Hf O O O Hf Hf O Hf O O O O O O O O O O Hf O O O Hf O O O Hf O O O O O Hf O O O Hf O Hf O Hf Hf O Hf O O O O O Hf Hf O Hf Hf O O O Hf O Hf Hf O O Hf O O O Hf O Hf Hf O O Gd Gd O O Gd O O Gd Mg Gd O O O Mg Gd O O", "tags": "0000110001101111111110100001111010101101010011010100110011100000000011001221112122121221222111111121221122212212212212111222111122122112212221111111111111111111111", "positions_angstrom": [[4.75, 7.036, 8.661], [2.42, 5.132, 5.915], [0.911, 1.338, 6.18], [9.968, 1.146, 5.411], [8.562, 0.661, 11.996], [7.39, 5.709, 9.316], [4.015, 5.354, 6.293], [6.361, 6.863, 8.871], [9.177, 10.267, 5.844], [10.147, 8.268, 9.628], [6.043, 10.168, 12.109], [8.077, 5.046, 8.014], [0.454, 5.105, 12.534], [4.803, 9.486, 12.928], [6.628, 4.633, 10.243], [3.042, 3.911, 15.14], [2.825, 4.377, 10.419], [2.024, 7.125, 11.819], [4.431, 0.939, 9.332], [2.137, 8.733, 9.657], [1.628, 4.678, 9.438], [4.184, 5.686, 7.902], [2.98, 8.0, 10.896], [8.884, 2.545, 8.126], [4.571, 6.675, 5.504], [6.017, 2.934, 6.268], [1.333, 4.062, 6.508], [7.341, 10.435, 11.174], [3.914, 3.129, 16.261], [7.942, 8.954, 10.817], [3.609, 9.289, 11.699], [9.097, 10.41, 7.484], [10.209, 3.987, 11.612], [2.568, 8.235, 5.524], [4.192, 10.477, 14.061], [8.727, 3.839, 7.152], [0.844, 0.06, 12.031], [7.005, 0.83, 9.83], [7.56, 3.459, 6.063], [9.08, 7.821, 10.752], [10.188, 4.301, 6.515], [6.125, 3.078, 12.21], [1.618, 2.688, 5.674], [0.97, 7.788, 8.876], [1.432, 6.274, 9.068], [10.097, 0.971, 11.569], [4.386, 8.223, 7.6], [0.096, 2.462, 12.043], [6.209, 0.022, 7.52], [10.075, 0.87, 9.913], [0.701, 8.116, 7.342], [10.209, 9.089, 5.323], [0.186, 4.216, 10.076], [0.692, 6.717, 12.692], [6.171, 10.5, 5.89], [0.667, 1.459, 7.78], [8.505, 6.414, 10.241], [3.084, 1.745, 12.067], [4.145, 7.185, 10.153], [5.818, 1.536, 5.428], [7.659, 10.104, 5.314], [1.819, 3.884, 8.03], [4.148, 8.184, 5.978], [5.887, 1.155, 8.629], [1.2, 8.951, 6.038], [4.926, 4.071, 5.875], [9.696, 1.158, 8.37], [5.078, 9.391, 5.388], [8.638, 4.03, 11.813], [7.051, 4.317, 11.823], [1.77, 10.483, 6.05], [5.759, 2.565, 7.838], [6.808, 4.396, 15.8], [4.238, 2.528, 23.262], [0.238, 9.532, 21.674], [2.2, 0.069, 16.067], [9.764, 4.513, 16.055], [5.366, 9.221, 19.52], [6.904, 7.778, 22.159], [6.396, 0.841, 19.793], [4.241, 6.027, 23.261], [3.095, 0.779, 23.684], [1.184, 2.41, 17.765], [5.537, 7.776, 23.631], [4.006, 4.549, 13.99], [0.24, 6.03, 21.673], [5.489, 9.53, 21.675], [0.977, 7.014, 14.235], [0.286, 4.278, 23.628], [8.014, 2.528, 21.87], [8.017, 6.028, 21.868], [8.106, 4.214, 17.347], [6.642, 2.782, 17.956], [1.401, 0.734, 19.939], [6.671, 7.782, 15.907], [8.058, 7.955, 17.344], [1.028, 9.614, 17.997], [4.522, 7.496, 19.089], [8.345, 4.278, 23.681], [5.876, 6.08, 19.523], [5.486, 2.529, 21.675], [3.097, 7.779, 23.683], [8.983, 9.938, 17.156], [4.154, 10.03, 18.051], [0.235, 2.527, 21.671], [9.49, 2.527, 23.258], [3.094, 4.279, 23.686], [4.534, 4.627, 19.022], [5.536, 4.277, 23.631], [9.493, 9.527, 23.262], [6.799, 7.835, 20.137], [9.49, 6.027, 23.259], [0.288, 0.779, 23.63], [7.652, 0.854, 17.991], [1.653, 4.278, 22.158], [2.767, 9.529, 21.871], [0.198, 9.692, 16.16], [5.489, 6.028, 21.674], [6.737, 9.374, 18.039], [9.27, 0.754, 19.527], [1.349, 4.246, 19.993], [8.347, 0.78, 23.686], [4.24, 9.528, 23.26], [6.903, 0.778, 22.16], [7.387, 6.071, 18.035], [10.435, 9.468, 19.632], [0.076, 6.117, 19.586], [1.064, 6.028, 17.892], [2.764, 2.529, 21.873], [2.768, 6.027, 21.871], [5.414, 2.772, 19.576], [5.537, 0.78, 23.633], [1.653, 0.778, 22.156], [2.486, 0.658, 18.067], [6.753, 4.27, 20.141], [8.015, 9.529, 21.878], [1.655, 7.778, 22.157], [3.661, 2.14, 18.887], [8.346, 7.775, 23.685], [0.288, 7.78, 23.63], [6.903, 4.278, 22.157], [1.205, 7.805, 20.128], [0.512, 6.033, 15.968], [10.405, 2.528, 19.378], [9.837, 7.719, 16.207], [6.44, 0.842, 16.263], [5.242, 9.61, 16.01], [4.084, 3.601, 11.957], [9.372, 7.771, 19.062], [1.796, 2.956, 14.688], [2.644, 0.593, 10.39], [10.457, 0.754, 15.011], [2.368, 5.135, 15.988], [2.657, 4.19, 18.144], [5.792, 2.709, 16.096], [5.88, 6.094, 14.546], [9.081, 2.323, 17.455], [9.432, 4.365, 19.089], [5.091, 8.125, 13.729], [0.087, 2.535, 15.986], [2.036, 0.918, 13.887], [9.899, 7.537, 12.131], [6.727, 5.606, 12.736]]}, "structure_after_r2SCAN": {"cell_angstrom": [10.5, 10.5, 29.0], "elements": "Si O Si O O Si Si O Si O O O O Si O Si O O O O Si O Si O O Si Si Si O O O O Si O O Si O O O Si O O O Si O Si O O O O O O O Si Si O O O O O O O Si Si Si O Si O O Si O O O Hf O O O Hf Hf O Hf O O O O O O O O O O Hf O O O Hf O O O Hf O O O O O Hf O O O Hf O Hf O Hf Hf O Hf O O O O O Hf Hf O Hf Hf O O O Hf O Hf Hf O O Hf O O O Hf O Hf Hf O O Gd Gd O O Gd O O Gd Mg Gd O O O Mg Gd O O", "tags": "0000110001101111111110100001111010101101010011010100110011100000000011001221112122121221222111111121221122212212212212111222111122122112212221111111111111111111111", "positions_angstrom": [[4.75, 7.036, 8.661], [2.42, 5.132, 5.915], [0.911, 1.338, 6.18], [9.968, 1.146, 5.411], [8.517, 0.706, 11.988], [7.388, 5.704, 9.315], [4.015, 5.354, 6.293], [6.361, 6.863, 8.871], [9.177, 10.267, 5.844], [10.147, 8.282, 9.62], [6.0, 10.209, 12.041], [8.077, 5.046, 8.014], [0.48, 5.174, 12.525], [4.712, 9.581, 12.813], [6.66, 4.586, 10.223], [2.854, 4.002, 14.959], [2.879, 4.463, 10.356], [1.999, 7.204, 11.76], [4.419, 0.955, 9.298], [2.135, 8.751, 9.582], [1.639, 4.696, 9.427], [4.184, 5.686, 7.902], [2.973, 8.07, 10.849], [8.884, 2.545, 8.126], [4.571, 6.675, 5.504], [6.017, 2.934, 6.268], [1.333, 4.062, 6.508], [7.318, 10.469, 11.155], [3.741, 3.187, 16.046], [7.931, 8.993, 10.798], [3.546, 9.412, 11.577], [9.097, 10.41, 7.484], [10.238, 4.019, 11.639], [2.568, 8.235, 5.524], [4.125, 10.591, 13.932], [8.727, 3.839, 7.152], [0.775, 0.042, 12.007], [7.012, 0.86, 9.808], [7.56, 3.459, 6.063], [9.056, 7.85, 10.726], [10.188, 4.301, 6.515], [6.215, 3.04, 12.231], [1.618, 2.688, 5.674], [0.97, 7.788, 8.876], [1.399, 6.271, 9.044], [10.053, 0.988, 11.571], [4.386, 8.223, 7.6], [0.077, 2.472, 12.052], [6.209, 0.022, 7.52], [10.064, 0.893, 9.912], [0.701, 8.116, 7.342], [10.209, 9.089, 5.323], [0.229, 4.195, 10.099], [0.687, 6.8, 12.652], [6.171, 10.5, 5.89], [0.667, 1.459, 7.78], [8.494, 6.436, 10.224], [3.02, 1.792, 11.923], [4.143, 7.231, 10.143], [5.818, 1.536, 5.428], [7.659, 10.104, 5.314], [1.819, 3.884, 8.03], [4.148, 8.184, 5.978], [5.887, 1.155, 8.629], [1.2, 8.951, 6.038], [4.926, 4.071, 5.875], [9.696, 1.158, 8.37], [5.078, 9.391, 5.388], [8.671, 4.11, 11.839], [7.076, 4.317, 11.822], [1.77, 10.483, 6.05], [5.759, 2.565, 7.838], [6.647, 4.487, 15.627], [3.961, 2.691, 23.035], [-0.039, 9.695, 21.446], [2.076, 0.115, 15.922], [9.588, 4.655, 15.904], [5.176, 9.373, 19.317], [6.627, 7.941, 21.932], [6.192, 0.991, 19.599], [3.963, 6.19, 23.034], [2.818, 0.942, 23.456], [0.974, 2.524, 17.568], [5.26, 7.94, 23.404], [3.847, 4.616, 13.815], [-0.037, 6.193, 21.446], [5.211, 9.694, 21.448], [0.942, 7.185, 14.178], [0.008, 4.441, 23.401], [7.737, 2.691, 21.643], [7.739, 6.191, 21.641], [7.92, 4.331, 17.173], [6.464, 2.9, 17.765], [1.163, 0.911, 19.743], [6.482, 7.915, 15.744], [7.867, 8.097, 17.158], [0.83, 9.781, 17.83], [4.395, 7.661, 18.716], [8.067, 4.441, 23.454], [5.683, 6.228, 19.281], [5.208, 2.692, 21.448], [2.819, 7.942, 23.456], [8.83, 10.047, 17.024], [3.951, 10.238, 17.945], [-0.042, 2.69, 21.443], [9.212, 2.69, 23.031], [2.816, 4.442, 23.459], [4.383, 4.771, 18.749], [5.258, 4.44, 23.404], [9.215, 9.69, 23.034], [6.568, 7.974, 19.929], [9.212, 6.19, 23.031], [0.011, 0.942, 23.403], [7.464, 0.986, 17.806], [1.376, 4.441, 21.93], [2.489, 9.692, 21.644], [0.034, 9.782, 16.003], [5.211, 6.191, 21.447], [6.561, 9.528, 17.857], [9.053, 0.91, 19.339], [1.108, 4.405, 19.799], [8.069, 0.943, 23.458], [3.963, 9.692, 23.033], [6.626, 0.941, 21.933], [7.208, 6.204, 17.828], [10.182, 9.606, 19.416], [-0.153, 6.264, 19.387], [0.875, 6.196, 17.714], [2.486, 2.692, 21.645], [2.49, 6.19, 21.644], [5.214, 2.921, 19.355], [5.259, 0.943, 23.405], [1.375, 0.941, 21.929], [2.271, 0.826, 17.907], [6.532, 4.425, 19.923], [7.738, 9.692, 21.65], [1.378, 7.941, 21.93], [3.441, 2.309, 18.718], [8.069, 7.938, 23.458], [0.01, 7.943, 23.402], [6.625, 4.441, 21.93], [0.95, 7.964, 19.913], [0.34, 6.156, 15.828], [10.194, 2.658, 19.188], [9.639, 7.825, 16.04], [6.272, 0.953, 16.09], [5.01, 9.716, 15.925], [4.15, 3.588, 11.848], [9.142, 7.898, 18.876], [1.604, 3.062, 14.511], [2.534, 0.67, 10.232], [10.304, 0.848, 14.885], [2.183, 5.231, 15.799], [2.451, 4.334, 17.968], [5.633, 2.806, 15.893], [5.693, 6.196, 14.413], [8.882, 2.45, 17.255], [9.232, 4.501, 18.885], [4.895, 8.166, 13.528], [-0.127, 2.654, 15.806], [1.937, 0.994, 13.792], [9.861, 7.571, 12.108], [6.647, 5.634, 12.64]]}, "run_times": ["melt and quench of 2 cells with the learned potential PET-MAD, 64 runs (163 atoms): 2,871 to 4,697 s each on 4 vCPUs (AMD EPYC).", "r²SCAN relaxation in VASP, 126 runs (163 atoms): 988 to 4,144 s each on 16 vCPUs (AMD EPYC, Intel Xeon).", "HSE06 single point in VASP, 4 runs (163 atoms): 1,244 to 1,640 s each on 16 vCPUs (AMD EPYC, Intel Xeon)."]}